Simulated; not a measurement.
{"material": "amorphous Zr₀.₇La₀.₃O₁.₈₅ on InAlAs₂", "family": "amorphous insulators on silicon, germanium and other cubic channels", "design": {"channel": "InAlAs2", "host": "Zr", "guest": "La", "share": 0.3, "nitrogen": 0}, "what": "one periodic stack of amorphous Zr₀.₇La₀.₃O₁.₈₅ and InAlAs₂(001), with two interfaces", "formula": "Al24In24La14Zr33As40O99", "method": "A stack is periodic, with two abrupt interfaces on InAlAs₂(001), and has no native oxide, interlayer, hydrogen or fixed charge. Both of the channel's faces end in Al and In. The insulator has just enough extra anions to take the electrons of the faces' cut bonds. The channel is an unstrained, ordered cell of eight atoms, and not a random alloy. The insulator was melted and quenched between the faces by the learned potential PET-MAD, with every mass set to 25 u, under restraints that keep the channel whole, its back bonds free of anions, the anions apart and the film unpolarised. Then r²SCAN relaxed it for up to about eight steps at one k-point, with the channel's inner planes held, and lined up the two sides by the potentials at their atoms. The insulator's edges are medians over 6 cells of the glass alone, which PET-MAD quenched and r²SCAN relaxed. They are from PBE0 with 1/ε∞ of exact exchange, in one snapshot of PET-MAD's zero-point and 300 K vibrations. The channel's edges are HSE06's at r²SCAN's lattice, with the valence edge raised as spin–orbit coupling raises r²SCAN's. The code is our DFT code, but for the channel's lattice and spin–orbit shift and the glass's ε∞, which are VASP's.", "check_against_measurements": {"summary": "This method failed its check, against internal photoemission from one group on 12 channels and photoemission from seven groups on silicon. Between channels, a change in the insulator's conduction edge over the channel's valence edge was 0.68 eV off (root mean square), where 0.5 was allowed and predicting no change gives 0.70. A change of insulator was 0.69 eV off for electrons, against 0.64, and 0.87 for holes, against 0.92. Without silica, both were about twice as far off as predicting no change. Against internal photoemission, the conduction edges of insulators other than silica lay 0.5 eV too low on silicon, on average, and 0.5 eV too high on germanium. Barriers for holes were 0.7 eV too high on average, and Al₂O₃'s and HfO₂'s on silicon 0.9 to 2.3 eV too high. Nine of the alloy channels weren't compared, SiGe among them. The channel's gap, which the barrier for electrons subtracts, is unchecked, as are the density, the permittivity and the bonds.", "properties": {}}, "caveats": ["The potential feels no long-range field, and it sets where the ions near the interface end up, and so the interface's dipole. Melting eight pairs again in r²SCAN moved their mean barriers by up to 0.7 eV, and the standard errors leave that out.", "A stack has a gap if r²SCAN gives it over 0.3 eV at its one k-point. The others are averaged in, and the mean is unsound if they are the majority.", "By our own rule, a cell is partly crystallised if its cations' strongest Bragg peak is over half a perfect crystal's. Glassy ones have 0.15 to 0.4 of it, and some lie between.", "The hybrid's gaps of these glasses can miss those of real films by about 2 eV either way. Silica's is 9.9 eV against a measured 8.9 (Afanas'ev and Stesmans, 2000)."], "this_stack": {"electron_barrier_ev": 1.53, "hole_barrier_ev": 2.834, "r2scan_gap_at_one_k_point_ev": 1.8}, "mean_of_all_stacks": {"electron_barrier_ev": 1.54, "hole_barrier_ev": 2.827, "percent_with_a_gap": 100.0}, "partly_crystallised": false, "strongest_bragg_peak_of_the_cations": 0.26, "mean_atom_of_the_channel_faces": {"bonds_to_insulator_anions": 2.25, "bonds_to_insulator_cations": 0.062, "bonds_along_the_face": 0.0, "share_with_under_four_bonds": 0.0}, "largest_force_left_ev_angstrom": 0.159, "quench_ps": 14.1, "structure_from_learned_potential": {"lattice_angstrom": [[11.771, 0.0, 0.0], [0.0, 11.771, 0.0], [0.0, 0.0, 31.449]], "sites_fractional": [["Al", 0.9883, 0.0776, 0.4816], ["In", 0.2553, 0.2479, 0.4617], ["Al", 0.9881, 0.4984, 0.4664], ["In", 0.283, 0.769, 0.4574], ["Al", 0.5035, 0.9515, 0.4823], ["In", 0.7639, 0.3013, 0.4751], ["Al", 0.4823, 0.4661, 0.4681], ["In", 0.7441, 0.7704, 0.4639], ["As", 0.1154, 0.3821, 0.4219], ["As", 0.3996, 0.1197, 0.4225], ["As", 0.1079, 0.8736, 0.4252], ["As", 0.4046, 0.6199, 0.4187], ["As", 0.6149, 0.3755, 0.4194], ["As", 0.8788, 0.1526, 0.423], ["As", 0.6152, 0.8934, 0.4168], ["As", 0.8853, 0.6337, 0.4203], ["Al", 0.0035, 0.2563, 0.3739], ["In", 0.2504, 0.0007, 0.3774], ["Al", 0.006, 0.7524, 0.3743], ["In", 0.2538, 0.5052, 0.3739], ["Al", 0.4983, 0.2475, 0.3741], ["In", 0.7603, 0.0136, 0.3737], ["Al", 0.5075, 0.7541, 0.3724], ["In", 0.7516, 0.5043, 0.3741], ["As", 0.1142, 0.125, 0.3275], ["As", 0.3858, 0.375, 0.3275], ["As", 0.1142, 0.625, 0.3275], ["As", 0.3858, 0.875, 0.3275], ["As", 0.6142, 0.125, 0.3275], ["As", 0.8858, 0.375, 0.3275], ["As", 0.6142, 0.625, 0.3275], ["As", 0.8858, 0.875, 0.3275], ["Al", 0.0, 0.0, 0.2807], ["In", 0.25, 0.25, 0.2807], ["Al", 0.0, 0.5, 0.2807], ["In", 0.25, 0.75, 0.2807], ["Al", 0.5, 0.0, 0.2807], ["In", 0.75, 0.25, 0.2807], ["Al", 0.5, 0.5, 0.2807], ["In", 0.75, 0.75, 0.2807], ["As", 0.1142, 0.375, 0.2339], ["As", 0.3858, 0.125, 0.2339], ["As", 0.1142, 0.875, 0.2339], ["As", 0.3858, 0.625, 0.2339], ["As", 0.6142, 0.375, 0.2339], ["As", 0.8858, 0.125, 0.2339], ["As", 0.6142, 0.875, 0.2339], ["As", 0.8858, 0.625, 0.2339], ["Al", 0.0, 0.25, 0.1871], ["In", 0.25, 0.0, 0.1871], ["Al", 0.0, 0.75, 0.1871], ["In", 0.25, 0.5, 0.1871], ["Al", 0.5, 0.25, 0.1871], ["In", 0.75, 0.0, 0.1871], ["Al", 0.5, 0.75, 0.1871], ["In", 0.75, 0.5, 0.1871], ["As", 0.1142, 0.125, 0.1404], ["As", 0.3858, 0.375, 0.1404], ["As", 0.1142, 0.625, 0.1404], ["As", 0.3858, 0.875, 0.1404], ["As", 0.6142, 0.125, 0.1404], ["As", 0.8858, 0.375, 0.1404], ["As", 0.6142, 0.625, 0.1404], ["As", 0.8858, 0.875, 0.1404], ["Al", 0.0052, 0.0003, 0.0904], ["In", 0.2518, 0.2437, 0.0932], ["Al", 0.0091, 0.4918, 0.0947], ["In", 0.243, 0.757, 0.0904], ["Al", 0.4983, 0.9992, 0.0936], ["In", 0.7581, 0.2421, 0.0911], ["Al", 0.5019, 0.4981, 0.0961], ["In", 0.7516, 0.7508, 0.0933], ["As", 0.1118, 0.3636, 0.0456], ["As", 0.37, 0.1036, 0.0464], ["As", 0.1113, 0.8806, 0.037], ["As", 0.3861, 0.6197, 0.0493], ["As", 0.6133, 0.3731, 0.0498], ["As", 0.902, 0.1264, 0.0383], ["As", 0.6111, 0.8758, 0.0462], ["As", 0.9092, 0.6291, 0.0505], ["Al", 0.0381, 0.236, 0.9851], ["In", 0.2327, 0.0082, 0.9801], ["Al", 0.9742, 0.7616, 0.9928], ["In", 0.2783, 0.4651, 0.0077], ["Al", 0.4774, 0.2457, 0.0085], ["In", 0.7841, 0.9655, 0.0036], ["Al", 0.5189, 0.7192, 0.0031], ["In", 0.7541, 0.5189, 0.0148], ["O", 0.5627, 0.8169, 0.501], ["O", 0.2001, 0.9006, 0.9219], ["O", 0.6898, 0.3892, 0.8771], ["O", 0.84, 0.8103, 0.98], ["O", 0.1579, 0.4117, 0.8611], ["Zr", 0.3475, 0.5406, 0.7304], ["O", 0.6588, 0.8456, 0.7345], ["O", 0.643, 0.7451, 0.8184], ["O", 0.6998, 0.9563, 0.5711], ["O", 0.8178, 0.7468, 0.5212], ["O", 0.9319, 0.8872, 0.591], ["Zr", 0.9478, 0.4759, 0.5575], ["O", 0.8427, 0.4004, 0.6873], ["Zr", 0.009, 0.1945, 0.745], ["O", 0.8994, 0.8054, 0.762], ["O", 0.5832, 0.0533, 0.7286], ["Zr", 0.8981, 0.5429, 0.7106], ["O", 0.6376, 0.3146, 0.5257], ["O", 0.4763, 0.1619, 0.596], ["Zr", 0.0863, 0.4618, 0.8073], ["O", 0.9215, 0.0562, 0.7711], ["O", 0.7283, 0.1948, 0.7604], ["O", 0.7084, 0.9752, 0.8108], ["Zr", 0.8561, 0.3729, 0.9044], ["La", 0.2556, 0.3003, 0.9144], ["O", 0.1678, 0.7943, 0.6466], ["Zr", 0.5129, 0.3135, 0.6437], ["O", 0.3394, 0.9855, 0.5848], ["O", 0.0377, 0.7322, 0.944], ["O", 0.1595, 0.1668, 0.9657], ["O", 0.6734, 0.2697, 0.6288], ["O", 0.9362, 0.5257, 0.7706], ["O", 0.8288, 0.9579, 0.6949], ["Zr", 0.5958, 0.6726, 0.7615], ["O", 0.0536, 0.5701, 0.5092], ["La", 0.0123, 0.9961, 0.6503], ["O", 0.2258, 0.4801, 0.7706], ["La", 0.7761, 0.7314, 0.5914], ["O", 0.1315, 0.0813, 0.5766], ["O", 0.9111, 0.6914, 0.6663], ["O", 0.369, 0.1955, 0.7576], ["La", 0.0237, 0.77, 0.5262], ["Zr", 0.2684, 0.1457, 0.711], ["O", 0.9367, 0.9514, 0.5049], ["O", 0.5617, 0.4838, 0.633], ["O", 0.397, 0.3461, 0.9806], ["O", 0.1877, 0.8697, 0.5464], ["O", 0.9297, 0.1748, 0.6883], ["Zr", 0.4768, 0.2365, 0.5347], ["La", 0.5344, 0.5028, 0.8434], ["O", 0.3879, 0.0023, 0.941], ["Zr", 0.2397, 0.8437, 0.7069], ["O", 0.0823, 0.3619, 0.5369], ["O", 0.6808, 0.5332, 0.7955], ["Zr", 0.5321, 0.9887, 0.5877], ["Zr", 0.491, 0.2114, 0.8543], ["O", 0.4429, 0.5884, 0.7841], ["O", 0.6024, 0.6408, 0.5798], ["O", 0.7102, 0.9709, 0.9417], ["Zr", 0.0674, 0.6488, 0.6328], ["O", 0.2017, 0.8621, 0.7721], ["O", 0.6295, 0.6295, 0.9864], ["O", 0.3251, 0.6759, 0.5148], ["O", 0.7557, 0.638, 0.7286], ["O", 0.1401, 0.2723, 0.707], ["La", 0.8046, 0.051, 0.875], ["O", 0.9561, 0.0044, 0.9171], ["O", 0.558, 0.3063, 0.8066], ["Zr", 0.1644, 0.3949, 0.6613], ["O", 0.4599, 0.3684, 0.5774], ["Zr", 0.6156, 0.4642, 0.568], ["Zr", 0.5074, 0.9081, 0.7038], ["La", 0.853, 0.6694, 0.8191], ["La", 0.6907, 0.7561, 0.9235], ["La", 0.2883, 0.0362, 0.8106], ["O", 0.3927, 0.8028, 0.6645], ["O", 0.0622, 0.5291, 0.6841], ["O", 0.8989, 0.1248, 0.6058], ["La", 0.2754, 0.7121, 0.8108], ["O", 0.167, 0.6822, 0.5793], ["O", 0.588, 0.6005, 0.9007], ["O", 0.7737, 0.4481, 0.9543], ["O", 0.3131, 0.46, 0.6737], ["O", 0.0906, 0.6282, 0.8274], ["O", 0.5393, 0.3195, 0.7062], ["La", 0.1183, 0.5817, 0.904], ["O", 0.4896, 0.0677, 0.8114], ["O", 0.2249, 0.4763, 0.9457], ["O", 0.1354, 0.1058, 0.4859], ["O", 0.1426, 0.0892, 0.7567], ["O", 0.0643, 0.9143, 0.8364], ["O", 0.7798, 0.4959, 0.5717], ["O", 0.5012, 0.6164, 0.7051], ["La", 0.7803, 0.3537, 0.8062], ["Zr", 0.2884, 0.1414, 0.6098], ["Zr", 0.0292, 0.8719, 0.8986], ["O", 0.5407, 0.5387, 0.5123], ["O", 0.5248, 0.0625, 0.5203], ["O", 0.9179, 0.4831, 0.8616], ["Zr", 0.5543, 0.0389, 0.9385], ["O", 0.4489, 0.3541, 0.8885], ["O", 0.2854, 0.6933, 0.8855], ["Zr", 0.4854, 0.7007, 0.5355], ["O", 0.3587, 0.2242, 0.6624], ["O", 0.3494, 0.9799, 0.7198], ["O", 0.263, 0.6811, 0.7263], ["O", 0.3903, 0.363, 0.4908], ["Zr", 0.0393, 0.2254, 0.5689], ["O", 0.8716, 0.7934, 0.8772], ["O", 0.9903, 0.3157, 0.7859], ["O", 0.3262, 0.1716, 0.8609], ["O", 0.6588, 0.7538, 0.6549], ["O", 0.5466, 0.9824, 0.649], ["O", 0.8825, 0.4253, 0.4958], ["O", 0.2081, 0.0539, 0.6585], ["O", 0.4719, 0.817, 0.7679], ["O", 0.3557, 0.9222, 0.4858], ["O", 0.3686, 0.8762, 0.8434], ["Zr", 0.8545, 0.0112, 0.5587], ["Zr", 0.3629, 0.8366, 0.9088], ["Zr", 0.2446, 0.0152, 0.525], ["O", 0.9809, 0.313, 0.9436], ["Zr", 0.7952, 0.7928, 0.7006], ["O", 0.4639, 0.7773, 0.9569], ["Zr", 0.8355, 0.2682, 0.6462], ["O", 0.9227, 0.1605, 0.524], ["O", 0.9361, 0.3423, 0.602], ["O", 0.5498, 0.8867, 0.8882], ["O", 0.3791, 0.64, 0.5974], ["O", 0.1729, 0.2766, 0.6135], ["La", 0.2456, 0.5132, 0.552], ["Zr", 0.2901, 0.8001, 0.5979], ["O", 0.953, 0.6383, 0.5841], ["Zr", 0.5491, 0.8965, 0.8224], ["Zr", 0.7501, 0.0246, 0.7516], ["La", 0.5779, 0.4384, 0.9428], ["O", 0.0733, 0.8974, 0.7093], ["O", 0.471, 0.8258, 0.581], ["O", 0.6048, 0.1241, 0.8874], ["O", 0.1141, 0.4922, 0.6078], ["Zr", 0.5137, 0.6565, 0.6421], ["O", 0.8484, 0.2349, 0.864], ["O", 0.5654, 0.1816, 0.9713], ["Zr", 0.5428, 0.2087, 0.7528], ["Zr", 0.0282, 0.9151, 0.7728], ["O", 0.309, 0.1808, 0.538]]}, "structure_after_r2scan": {"lattice_angstrom": [[11.771, 0.0, 0.0], [0.0, 11.771, 0.0], [0.0, 0.0, 31.449]], "sites_fractional": [["Al", 0.9694, 0.073, 0.4822], ["In", 0.242, 0.247, 0.4644], ["Al", 0.9726, 0.4965, 0.4619], ["In", 0.276, 0.7712, 0.4606], ["Al", 0.4926, 0.9588, 0.4829], ["In", 0.7469, 0.2924, 0.4752], ["Al", 0.4737, 0.4641, 0.4702], ["In", 0.7418, 0.7769, 0.4659], ["As", 0.1089, 0.3799, 0.4212], ["As", 0.391, 0.1233, 0.4238], ["As", 0.103, 0.8715, 0.4254], ["As", 0.3971, 0.6206, 0.4216], ["As", 0.6053, 0.3757, 0.4201], ["As", 0.8686, 0.1517, 0.4225], ["As", 0.6093, 0.8932, 0.4184], ["As", 0.875, 0.6386, 0.419], ["Al", 0.9991, 0.2523, 0.3739], ["In", 0.248, 0.9985, 0.3779], ["Al", 0.0037, 0.7512, 0.374], ["In", 0.2516, 0.5031, 0.3743], ["Al", 0.4941, 0.2455, 0.3743], ["In", 0.7559, 0.0088, 0.3737], ["Al", 0.5045, 0.7513, 0.3735], ["In", 0.7467, 0.5005, 0.3742], ["As", 0.1142, 0.125, 0.3275], ["As", 0.3858, 0.375, 0.3275], ["As", 0.1142, 0.625, 0.3275], ["As", 0.3858, 0.875, 0.3275], ["As", 0.6142, 0.125, 0.3275], ["As", 0.8858, 0.375, 0.3275], ["As", 0.6142, 0.625, 0.3275], ["As", 0.8858, 0.875, 0.3275], ["Al", 0.0, 0.0, 0.2807], ["In", 0.25, 0.25, 0.2807], ["Al", 0.0, 0.5, 0.2807], ["In", 0.25, 0.75, 0.2807], ["Al", 0.5, 0.0, 0.2807], ["In", 0.75, 0.25, 0.2807], ["Al", 0.5, 0.5, 0.2807], ["In", 0.75, 0.75, 0.2807], ["As", 0.1142, 0.375, 0.2339], ["As", 0.3858, 0.125, 0.2339], ["As", 0.1142, 0.875, 0.2339], ["As", 0.3858, 0.625, 0.2339], ["As", 0.6142, 0.375, 0.2339], ["As", 0.8858, 0.125, 0.2339], ["As", 0.6142, 0.875, 0.2339], ["As", 0.8858, 0.625, 0.2339], ["Al", 0.0, 0.25, 0.1871], ["In", 0.25, 0.0, 0.1871], ["Al", 0.0, 0.75, 0.1871], ["In", 0.25, 0.5, 0.1871], ["Al", 0.5, 0.25, 0.1871], ["In", 0.75, 0.0, 0.1871], ["Al", 0.5, 0.75, 0.1871], ["In", 0.75, 0.5, 0.1871], ["As", 0.1142, 0.125, 0.1404], ["As", 0.3858, 0.375, 0.1404], ["As", 0.1142, 0.625, 0.1404], ["As", 0.3858, 0.875, 0.1404], ["As", 0.6142, 0.125, 0.1404], ["As", 0.8858, 0.375, 0.1404], ["As", 0.6142, 0.625, 0.1404], ["As", 0.8858, 0.875, 0.1404], ["Al", 0.0046, 0.0005, 0.0902], ["In", 0.2508, 0.2442, 0.0936], ["Al", 0.0086, 0.4918, 0.0948], ["In", 0.2431, 0.7569, 0.091], ["Al", 0.4973, 0.9998, 0.0935], ["In", 0.7579, 0.2423, 0.0918], ["Al", 0.5012, 0.4982, 0.0961], ["In", 0.7501, 0.7518, 0.0935], ["As", 0.1105, 0.3637, 0.046], ["As", 0.3658, 0.1018, 0.0474], ["As", 0.1114, 0.8789, 0.038], ["As", 0.3839, 0.6188, 0.0501], ["As", 0.6123, 0.3712, 0.0512], ["As", 0.8996, 0.1273, 0.039], ["As", 0.6093, 0.8752, 0.0464], ["As", 0.9069, 0.6288, 0.0515], ["Al", 0.0352, 0.2368, 0.9867], ["In", 0.2301, 0.0077, 0.9809], ["Al", 0.9737, 0.7587, 0.9945], ["In", 0.279, 0.4621, 0.0081], ["Al", 0.4772, 0.2421, 0.0107], ["In", 0.7825, 0.9647, 0.0041], ["Al", 0.5157, 0.7185, 0.0039], ["In", 0.7506, 0.5191, 0.0162], ["O", 0.5521, 0.8269, 0.5038], ["O", 0.1951, 0.8986, 0.9235], ["O", 0.6841, 0.3841, 0.8791], ["O", 0.8411, 0.8106, 0.9817], ["O", 0.15, 0.4037, 0.8622], ["Zr", 0.3479, 0.5397, 0.733], ["O", 0.6586, 0.8369, 0.7358], ["O", 0.6392, 0.7409, 0.821], ["O", 0.684, 0.9619, 0.5732], ["O", 0.8028, 0.738, 0.5243], ["O", 0.9176, 0.8806, 0.5927], ["Zr", 0.9309, 0.467, 0.5516], ["O", 0.8279, 0.3972, 0.6872], ["Zr", 0.9984, 0.1915, 0.7446], ["O", 0.8964, 0.8049, 0.763], ["O", 0.5867, 0.045, 0.7304], ["Zr", 0.8981, 0.5335, 0.7102], ["O", 0.6191, 0.3115, 0.5266], ["O", 0.4542, 0.1606, 0.5983], ["Zr", 0.0833, 0.4555, 0.8076], ["O", 0.9191, 0.0513, 0.7731], ["O", 0.7245, 0.1863, 0.7654], ["O", 0.7078, 0.9671, 0.8131], ["Zr", 0.8526, 0.3721, 0.906], ["La", 0.2477, 0.295, 0.9144], ["O", 0.1731, 0.7779, 0.6438], ["Zr", 0.4894, 0.3207, 0.6467], ["O", 0.3242, 0.9774, 0.5824], ["O", 0.0378, 0.7267, 0.9461], ["O", 0.1555, 0.1661, 0.9673], ["O", 0.6561, 0.2936, 0.6233], ["O", 0.9368, 0.5203, 0.7707], ["O", 0.828, 0.951, 0.6966], ["Zr", 0.5953, 0.6692, 0.7627], ["O", 0.0321, 0.5656, 0.5062], ["La", 0.9989, 0.9932, 0.6513], ["O", 0.2255, 0.4771, 0.7731], ["La", 0.7759, 0.7094, 0.595], ["O", 0.1161, 0.0736, 0.577], ["O", 0.9131, 0.68, 0.6678], ["O", 0.3633, 0.1866, 0.7572], ["La", 0.0085, 0.7618, 0.5257], ["Zr", 0.2598, 0.1364, 0.7118], ["O", 0.9141, 0.9455, 0.5041], ["O", 0.5436, 0.4847, 0.6356], ["O", 0.3981, 0.3434, 0.9828], ["O", 0.1694, 0.8664, 0.5419], ["O", 0.9126, 0.1757, 0.6891], ["Zr", 0.4606, 0.236, 0.5366], ["La", 0.5289, 0.5013, 0.8447], ["O", 0.3849, 0.9997, 0.9428], ["Zr", 0.2382, 0.8377, 0.7048], ["O", 0.0728, 0.3601, 0.5399], ["O", 0.6771, 0.5306, 0.7974], ["Zr", 0.5178, 0.9869, 0.5892], ["Zr", 0.4875, 0.2105, 0.8562], ["O", 0.4386, 0.5907, 0.7867], ["O", 0.5954, 0.6358, 0.5831], ["O", 0.7093, 0.9684, 0.9425], ["Zr", 0.0741, 0.6321, 0.6326], ["O", 0.2014, 0.8603, 0.7707], ["O", 0.6275, 0.6295, 0.9878], ["O", 0.3223, 0.6978, 0.5217], ["O", 0.7588, 0.6331, 0.7316], ["O", 0.1328, 0.2641, 0.7102], ["La", 0.8007, 0.0498, 0.8757], ["O", 0.9544, 0.9978, 0.9157], ["O", 0.5504, 0.3045, 0.8074], ["Zr", 0.1793, 0.3789, 0.6637], ["O", 0.4368, 0.3698, 0.5786], ["Zr", 0.6033, 0.4558, 0.5722], ["Zr", 0.506, 0.9037, 0.7056], ["La", 0.8531, 0.6655, 0.8189], ["La", 0.6897, 0.7518, 0.9235], ["La", 0.2901, 0.0335, 0.8093], ["O", 0.398, 0.7952, 0.6702], ["O", 0.0607, 0.5079, 0.6835], ["O", 0.8848, 0.1226, 0.6067], ["La", 0.2675, 0.7118, 0.8116], ["O", 0.152, 0.6733, 0.5747], ["O", 0.5825, 0.5974, 0.9025], ["O", 0.7709, 0.4459, 0.9562], ["O", 0.332, 0.4426, 0.6799], ["O", 0.0879, 0.6205, 0.8288], ["O", 0.5372, 0.295, 0.7054], ["La", 0.1159, 0.5771, 0.9048], ["O", 0.4917, 0.0679, 0.8118], ["O", 0.2251, 0.4723, 0.946], ["O", 0.1159, 0.1049, 0.4869], ["O", 0.1338, 0.0805, 0.7565], ["O", 0.0599, 0.8942, 0.8358], ["O", 0.7661, 0.493, 0.5696], ["O", 0.5013, 0.6142, 0.7078], ["La", 0.775, 0.3508, 0.8081], ["Zr", 0.2693, 0.132, 0.6098], ["Zr", 0.0265, 0.8629, 0.899], ["O", 0.525, 0.5356, 0.5158], ["O", 0.511, 0.0658, 0.5225], ["O", 0.9109, 0.4804, 0.8622], ["Zr", 0.5519, 0.035, 0.9401], ["O", 0.4428, 0.3516, 0.8901], ["O", 0.2789, 0.6927, 0.8864], ["Zr", 0.4886, 0.7033, 0.5373], ["O", 0.3283, 0.2307, 0.6619], ["O", 0.3469, 0.975, 0.7209], ["O", 0.257, 0.6765, 0.7261], ["O", 0.3759, 0.3649, 0.4925], ["Zr", 0.0239, 0.2205, 0.5697], ["O", 0.8693, 0.7777, 0.8804], ["O", 0.9846, 0.3095, 0.7872], ["O", 0.3239, 0.166, 0.8621], ["O", 0.6587, 0.7476, 0.6565], ["O", 0.533, 0.9839, 0.6504], ["O", 0.8692, 0.4176, 0.4913], ["O", 0.2026, 0.0396, 0.6595], ["O", 0.4715, 0.8172, 0.7701], ["O", 0.3448, 0.9277, 0.4855], ["O", 0.3656, 0.8752, 0.8446], ["Zr", 0.8395, 0.0048, 0.5603], ["Zr", 0.3579, 0.8353, 0.91], ["Zr", 0.2285, 0.014, 0.5233], ["O", 0.9794, 0.3147, 0.945], ["Zr", 0.7963, 0.7844, 0.7019], ["O", 0.4554, 0.7747, 0.9585], ["Zr", 0.8176, 0.2702, 0.6446], ["O", 0.9058, 0.1555, 0.5248], ["O", 0.9202, 0.3427, 0.6007], ["O", 0.5467, 0.8833, 0.8901], ["O", 0.3696, 0.6352, 0.5987], ["O", 0.1473, 0.2605, 0.617], ["La", 0.254, 0.5062, 0.5515], ["Zr", 0.2773, 0.7904, 0.5895], ["O", 0.9519, 0.6126, 0.587], ["Zr", 0.5472, 0.8911, 0.8242], ["Zr", 0.7502, 0.0156, 0.7539], ["La", 0.5747, 0.4349, 0.9441], ["O", 0.0683, 0.8843, 0.7076], ["O", 0.4646, 0.8199, 0.5856], ["O", 0.6008, 0.1228, 0.8894], ["O", 0.1616, 0.4887, 0.6141], ["Zr", 0.5047, 0.6604, 0.6437], ["O", 0.8448, 0.233, 0.8665], ["O", 0.5654, 0.1736, 0.9748], ["Zr", 0.5402, 0.1958, 0.7559], ["Zr", 0.0291, 0.9119, 0.7719], ["O", 0.2904, 0.1807, 0.5373]]}, "definitions": "The barrier for holes is the channel's valence edge less the insulator's, and that for electrons is the insulator's conduction edge less the channel's. By our own rule, the glass's valence edge passes over one filled level for every 20 anions, which in oxides usually puts it 0.2 to 0.7 eV under the highest, and with nitrogen can put it further. Its conduction edge passes over up to as many empty levels that are spread over fewer than ten atoms.", "run_times": ["r²SCAN and HSE06 on the channel's crystal in our DFT code (8 atoms): 322 s on 16 vCPUs (Intel Xeon).", "melt, quench and vibrations of the glass with PET-MAD, 6 runs (97 atoms): 1,274 to 2,112 s each on 4 vCPUs (AMD EPYC, Intel Xeon).", "r²SCAN relaxation of the glass in our DFT code, 6 runs (97 atoms): 145 to 419 s each on 16 vCPUs (AMD EPYC).", "levels of the glass in our DFT code, once with HSE06 and twice with dielectric-dependent PBE0, 6 runs (97 atoms): 240 to 477 s each on 16 vCPUs (AMD EPYC, Intel Xeon).", "melt and quench of the insulator on the channel with PET-MAD, 10 runs (234 atoms): 536 to 1,420 s each on 16 vCPUs (AMD EPYC, Intel Xeon).", "r²SCAN relaxation of the stack in our DFT code, 10 runs (234 atoms): 281 to 722 s each on 16 vCPUs (AMD EPYC, Intel Xeon)."]}